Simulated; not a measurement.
{"formula": "CaCuScTe2Se", "space_group": "Cmcm", "property": "dielectric response", "method": {"name": "r²SCAN perturbation theory, at 0 K", "program": "dft"}, "notes": ["In our tests on crystals that have gaps under 1.5 eV and no Pb or Bi, the electronic permittivity was up to 40% off.", "Our six compounds of Cu had electronic permittivities 15 to 38% too high.", "The indices and the reflectance, at normal incidence, hold well below the gap and above the vibrations, and the polarisability is by Clausius and Mossotti's relation. A single permittivity is a mean over directions, and the single index and the reflectance follow from the mean electronic permittivity. The principal indices are listed lowest first, and the birefringence is their spread.", "Tensors have x along a and y in the plane of a and b, and a Born tensor is that of the atom at its site's listed position, with a row for each direction of the field.", "The listed frequencies are harmonic, at Γ and transverse, with each degenerate set given once. Stability away from Γ wasn't calculated.", "The values leave out spin–orbit coupling.", "The remaining notes are on the crystal's structure and ground state.", "r²SCAN puts Cu's and Ag's filled d levels too high, so such a compound's gap is typically 0.6 to 1.1 eV too narrow, and can close.", "With spin–orbit coupling a gap in r²SCAN is usually too narrow, so it needn't be nearer the real one than the gap without."], "caution": "Some of these results are doubtful; see the notes after them.", "structure": {"cell": {"a": 4.108, "b": 13.896, "c": 10.37}, "sites": [["Ca", "4c", 0, 0.2659, 0.25], ["Cu", "4c", 0, 0.5212, 0.25], ["Sc", "4a", 0, 0, 0], ["Te", "8f", 0, 0.357, 0.5606], ["Se", "4c", 0, 0.9244, 0.25]], "relaxed_in": "r²SCAN", "starting_structure": "a calculated one from the Open Quantum Materials Database"}, "values": {"static_permittivity": 22.6, "electronic_permittivity": 10.2, "ionic_permittivity": 12.4, "refractive_index": 3.19, "principal_refractive_indices": [3.098, 3.151, 3.31], "birefringence": 0.212, "reflectance_below_the_gap": 0.273, "electronic_polarisability_Å3_per_formula_unit": 26.6, "static_permittivity_tensor": [[23.1, 0, 0], [0, 19.4, 0], [0, 0, 25.3]], "electronic_permittivity_tensor": [[11.0, 0, 0], [0, 9.6, 0], [0, 0, 9.93]], "born_charges_e": [{"site": "Ca", "mean": 2.99, "tensor": [[2.54, 0, 0], [0, 3.59, 0], [0, 0, 2.85]]}, {"site": "Cu", "mean": 0.47, "tensor": [[0.51, 0, 0], [0, 0.51, 0], [0, 0, 0.38]]}, {"site": "Sc", "mean": 4.06, "tensor": [[5.07, 0, 0], [0, 2.68, 0.53], [0, 0.06, 4.42]]}, {"site": "Te", "mean": -2.49, "tensor": [[-3.04, 0, 0], [0, -2.36, 0.27], [0, 0.47, -2.08]]}, {"site": "Se", "mean": -2.54, "tensor": [[-2.05, 0, 0], [0, -2.07, 0], [0, 0, -3.5]]}], "infrared_active_frequencies_cm-1": [56, 62, 77, 91, 114, 119, 123, 139, 148, 153, 155, 163, 180, 205, 221, 237], "permittivity_that_each_adds": [0.0, 0.02, 0.03, 0.03, 1.63, 1.99, 0.3, 2.65, 0.0, 2.41, 0.73, 0.94, 1.3, 0.01, 0.11, 0.29], "other_optical_frequencies_cm-1": [50, 59, 71, 72, 87, 92, 98, 106, 123, 126, 135, 154, 157, 163, 164, 169, 176], "highest_polar_longitudinal_frequency_cm-1": 254}, "ground_state": {"method": "r²SCAN", "program": "dft", "energy_above_hull_meV_per_atom": 53, "magnetic_order": "none"}, "notes_on_the_results": {"notes": ["The k-mesh may be coarse for the vibrations. It wasn't refined further, since a small error in their forces would change the static permittivity by under 4%.", "The least direct gap is only 0.84 eV in r²SCAN, whose gaps are usually too narrow, so the electronic permittivity and the figures that grow with it may be too large. In our tests r²SCAN's ε∞ was 7% above measurement in GaAs, but 29% in Cu₂O, whose band edge has d states.", "Of the 12.4 that the ions add to the mean permittivity, 2.65 comes from the vibration at 139 cm⁻¹ (kinetic energy 33% Cu, 31% Sc, 23% Te and 11% Se), 2.41 from that at 153 cm⁻¹ (67% Sc and 17% Te) and 1.99 from that at 119 cm⁻¹ (54% Ca, 27% Te and 12% Se). The lowest vibration that adds 0.1 or more is at 114 cm⁻¹ (73% Ca and 13% Te), and adds 1.63. The polar vibrations' mean frequency, weighted by what each adds and taken over inverse squares, is 139 cm⁻¹.", "The lowest optical vibration's kinetic energy is 87% Te and 13% Sc, and the highest one's 83% Sc.", "The structure's symmetry forbids piezoelectricity."], "on_the_method": {"known_error": "In our tests against measurements, in r²SCAN, electronic permittivities over 5, in transition metals' compounds, were typically 16% too high (12 crystals), and static ones from 20 to 40 were 16% off (20, mostly measured at room temperature)."}}, "run_times": {"this_property": ["r²SCAN DFPT Γ-point phonons, permittivity and Born charges with their ground state (12 atoms, 96 k-points, 324-point k-mesh for the density and further k-points of its own for the field's response): 6.3 min on 16 vCPUs (Intel Xeon)."]}}